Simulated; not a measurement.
{"formula": "ZnSb2O4", "space_group": "P4_2/mbc", "property": "point defect", "of": {"defect": "Ni on Zn's site"}, "method": {"name": "HSE06 supercell at one k-point, with the atoms held where r²SCAN left them after a search in PBEsol, and corrected for its size", "program": "VASP 6.6.1, with our DFT code for the band gap and the permittivities, and pydefect 0.10.1 for the correction", "known_error": "Twelve levels of V to Ni in five semiconductors, none an oxide or halide, lay 0.2 eV too near the valence band on average and up to 0.75."}, "notes": ["Charges from +2 to −4 were calculated, in a supercell of 56 atoms whose images lie 10.4 Å apart. There, at one mean-value k-point, away from Γ, VASP relaxed 40 defect structures with PBEsol, and then, with r²SCAN, the best at each charge that the defect held. A relaxation stops, often at its first step in the second functional, once it is predicted to gain under 4 meV more in the first or 8 meV in the second, and that gain is counted. One that runs out of steps may have up to 50 meV left. The size correction (after Kumagai and Oba) uses a static permittivity of 10.3 to 11.8 by axis.", "Where Ni has a partly filled d or f shell, its levels are less sure, since its structures and spins come from semilocal functionals, and a hybrid too can misplace such a shell.", "An electron that might trap itself beside it wasn't sought. Only the nearest neighbours are listed, so longer bonds may be left out.", "The remaining notes are on the crystal's structure and ground state.", "The gap in r²SCAN is typically 20 to 30% too narrow, by our tests."], "caution": "Some of these results are doubtful; see the notes after them.", "structure": {"cell": {"a": 8.559, "c": 5.949}, "sites": [["Zn", "4d", 0, 0.5, 0.25], ["Sb", "8h", 0.1633, 0.1782, 0], ["O", "8g", 0.1806, 0.6806, 0.25], ["O", "8h", 0.138, 0.4043, 0]], "relaxed_in": "r²SCAN", "starting_structure": "a measured one from the Crystallography Open Database"}, "values": {"host_band_gap_eV": 3.63, "stable_charges": [1, 0], "transition_levels": [{"charges": "+1/0", "above_valence_band_eV": 0.4, "below_conduction_band_eV": 3.22}]}, "ground_state": {"method": "r²SCAN", "program": "our DFT code", "energy_above_hull_meV_per_atom": 0, "magnetic_order": "none"}, "notes_on_the_results": {"notes": ["VASP then ran HSE06 on five of the defect's structures and on the perfect cell, with the atoms held. Those are the states that were stable in r²SCAN or might become so, with any other spin that lay lowest in PBEsol but that neither of the two could hold, and the hybrid hasn't tested any other charge. The valence-band top is the perfect cell's highest level, moved by r²SCAN's step from its k-point to the true top, and the gap of 3.6 eV is HSE06's by our DFT code. These values leave out spin–orbit coupling, which hardly changes the ground state's gap.", "As the Fermi level rises through the gap, the defect's charge goes from +1 to 0. (+1/0) lies 0.40 eV above the valence-band top and 3.22 eV below the conduction-band bottom. No negative state was found to be stable in the gap.", "Counting from the valence-band top, the study from r²SCAN's energies, in the same gap, has (+1/0) at 0.85 eV.", "At a charge of 0, with two unpaired electrons and 88% of the atoms' spin on one Ni, it has 6 O at 2.03 to 2.13 Å, where Zn had 6 O at 2.07 to 2.19 Å. At a charge of +1, with one unpaired electron and 81% of the atoms' spin on one Ni, it has 6 O at 1.90 to 2.15 Å, where Zn had 6 O at 2.07 to 2.19 Å.", "HSE06 often makes so wide a gap too narrow, by a few tenths of an eV or, in the widest, by over 2 eV, so levels may lie further from one edge or both than is given, and one just inside the true gap may be missed.", "The remaining notes are on the crystal's structure and ground state.", "Learned potentials relaxed some other structures of this formula and put them higher, and DFT didn't calculate them, so one may still be lower."]}, "run_times": {"this_property": ["Our DFT code, r²SCAN single point (28 atoms, 24 k-points): 15 s on 4 vCPUs (AMD EPYC).", "Our DFT code, HSE06 single point with band energies (28 atoms, 16 k-points, bands at 2 k-points): 1.8 min on 16 vCPUs (AMD EPYC).", "Our DFT code, r²SCAN single point with band energies (28 atoms, 54 k-points, bands at 4 k-points): 21 s on 4 vCPUs (AMD EPYC).", "Our DFT code, r²SCAN DFPT Γ-point phonons, permittivity and Born charges with their ground state (28 atoms, 24 k-points, further k-points of its own for the field's response): 74 s on 16 vCPUs (AMD EPYC).", "pydefect, finite-size charge corrections, 48 runs: 2 to 3 s each on 4 vCPUs (AMD EPYC), summing to 1.8 min.", "Its runs, timed or not, include those on the perfect crystal, and the semilocal search for the defect's structures."]}}